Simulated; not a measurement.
{"formula": "Ba5P4", "space_group": "Cmce", "property": "pair of antisites", "of": {"defect": "Ba and P on each other's sites", "charge": 0}, "method": {"name": "r²SCAN+rVV10 supercell, relaxed in a fixed cell", "program": "dft", "known_error": "It wasn't checked against measurement; in our tests larger cells changed it by up to 0.52 eV, and may change it by more where the two atoms aren't neighbours or leave their sites."}, "notes": ["Only the neutral defect was calculated, though in a crystal with a gap a charged one may cost less.", "An element's sites are numbered in the order in which the structure lists them.", "The remaining notes are on the crystal's structure and ground state.", "The gap in r²SCAN+rVV10 is typically 20 to 30% too narrow, by our tests."], "values": {"energy_to_exchange_two_nearby_atoms_eV": null}, "structure": {"cell": {"a": 16.526, "b": 8.346, "c": 8.429}, "sites": [["Ba", "4a", 0, 0, 0], ["Ba", "16g", 0.1471, 0.1686, 0.3359], ["P", "8d", 0.1975, 0, 0], ["P", "8f", 0, 0.0977, 0.5961]], "relaxed_in": "r²SCAN+rVV10", "starting_structure": "a calculated one from the Materials Project"}, "ground_state": {"method": "r²SCAN+rVV10", "program": "dft", "energy_above_hull_meV_per_atom": 0, "magnetic_order": "none"}, "notes_on_the_results": {"notes": ["Its energy isn't settled. Of the 45 atoms over 5.1 Å away, it moves 6 by more than the 0.5 Å that is allowed. The largest such move is Ba's 0.64 Å, so the supercell may be too small for it, or the crystal unstable. In a supercell of 72 atoms that repeats every 11.9 Å, the calculation gave 3.11 eV for the exchange of Ba2–P2 (3.34 Å). A lone swap's energy in this crystal may be very different, so nothing here counts as a value. Ba2–P2 (3.72 Å), Ba2–P1 (3.24 Å), Ba1–P1 (3.26 Å), Ba2–P1 (4.72 Å) and Ba1–P1 (6.51 Å) don't count, since on relaxing one of the two atoms goes back to its own site, or to another site of its element, or a like atom takes the site that it left. But the exchange of Ba2–P1 (4.72 Å) then leaves another defect, with an atom of P 2.3 Å from the nearest P site. That takes only about 2.3 eV, on the relaxation's k-points and with no further check, so the crystal may disorder more easily than its swap suggests."]}, "run_times": {"this_property": ["The learned potential PET-OMat, relaxations of a supercell with an antisite pair, 2 runs (72 atoms): 83 s (9 defect positions) and 1.8 min (8 defect positions) on 16 vCPUs (Intel Xeon).", "r²SCAN+rVV10 relaxation in a fixed cell, 21 runs (72 atoms, 4 k-points): from 34 s (6 steps) to 3.3 min (34 steps) on 16 vCPUs (AMD EPYC), summing to 39 min.", "r²SCAN+rVV10 single point, 31 runs: from 12 s (18 atoms, 32 k-points) to 2.6 min (72 atoms, 4 k-points, spin-polarised) on 16 vCPUs (AMD EPYC), summing to 30 min.", "r²SCAN+rVV10 single point (18 atoms, 16 k-points): 19 s on 4 vCPUs (AMD EPYC).", "Together these used 19 vCPU-hours.", "Its runs, timed or not, include those on the perfect crystal."]}}